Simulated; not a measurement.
{"formula": "MgMoO4", "space_group": "P2/c", "property": "point defect", "of": {"defect": "Nb on Mo's site"}, "method": {"name": "r²SCAN supercell at one k-point, searched from several starting structures in PBEsol, relaxed in VASP, given its energies by single points in our DFT code, corrected for its size, and set against HSE06's band edges", "program": "VASP 6.6.1 for the supercells' structures, with our DFT code for their energies, our DFT code for the band edges and the permittivity, and pydefect 0.10.1 for the correction", "known_error": "Twenty-four acceptors' levels were 0.26 eV from measured ones on average, and mostly too deep; formation energies were 0.5 eV off for Schottky and Frenkel pairs, nearly all in halides, and a like calculation of neutral oxygen vacancies was 0.8 eV off. All those tests but the oxygen vacancies' had VASP's energies for the supercells, and not our DFT code's. The cells weren't relaxed again in our DFT code, which would usually change the energies only slightly. A capture's relaxation and emission peak are more sensitive to that."}, "notes": ["Charges from +3 to −1 were calculated, in a supercell of 96 atoms whose images lie 11.0 Å apart. There, at one mean-value k-point, away from Γ, VASP relaxed 16 defect structures with PBEsol, and then, with r²SCAN, the best at each charge that the defect held. A relaxation stops, often at its first step in the second functional, once it is predicted to gain under 4 meV more in the first or 8 meV in the second, and that gain is counted. One that runs out of steps may have up to 50 meV left. The size correction (after Kumagai and Oba) uses a static permittivity of 11.3 to 19.8 by axis.", "Where Nb has a partly filled d or f shell, its levels are less sure, since r²SCAN misplaces such a shell.", "This Nb has no valence electron left to give once the defect's charge is −1, so at +3 the further holes are on the host's atoms. Only the nearest neighbours are listed, so longer bonds may be left out. In such a compound of Mo, HSE06's gap may be too wide as well as too narrow, and the levels' depths err with it. The edges' error also passes into the formation energies of charged states, and of those with a shallow or localised carrier.", "The remaining notes are on the crystal's structure and ground state.", "The gap in r²SCAN is typically 20 to 30% too narrow, by our tests."], "caution": "Some of these results are doubtful; see the notes after them.", "values": {"host_band_gap_eV": 3.95, "stable_charges": null, "transition_levels": [{"charges": "+3/+1", "above_valence_band_eV": null, "below_conduction_band_eV": null}, {"charges": "+1/0", "above_valence_band_eV": null, "below_conduction_band_eV": null}, {"charges": "0/-1", "above_valence_band_eV": 1.13, "below_conduction_band_eV": 2.81}], "formation_energy_with_fermi_level_at_valence_band_top_eV": {"+3": null, "+2": null, "+1": null, "0": 1.84, "-1": 2.97}, "formation_energy_with_fermi_level_in_mid_gap_eV": 1.0, "growth_for_these_energies": {"favours_the_defect": "most", "chemical_potentials_from_elements_at_0_K_eV": {"Nb": -7.7, "Mo": -5.58}, "in_equilibrium_with": ["O₂ gas at 1000 K and 1 bar", "solid Mg₄Nb₂O₉ from the Materials Project", "solid MgNb₂O₆ from the Materials Project"]}, "unpaired_electrons": {"+3": null, "+1": 0, "0": 1, "-1": 0}, "capture_of_a_carrier": {"charge_before": 0, "captures": "electron", "zero_phonon_line_eV": 2.81, "relaxation_energy_eV": null, "mean_phonon_energy_meV": null, "huang_rhys_factor": null, "classical_barrier_to_nonradiative_capture_eV": null, "emission_peak_if_radiative_eV": null, "emission_width_at_300_K_eV": null}}, "structure": {"cell": {"a": 4.691, "b": 5.701, "c": 4.884, "beta": 89.98}, "sites": [["Mg", "2e", 0, 0.177, 0.25], ["Mo", "2f", 0.5, 0.6895, 0.25], ["O", "4g", 0.2438, 0.1217, 0.5975], ["O", "4g", 0.2836, 0.3931, 0.0591]], "relaxed_in": "r²SCAN", "starting_structure": "a calculated one from the Materials Cloud three-dimensional crystals database, as copied in the data set Massive Atomic Diversity"}, "ground_state": {"method": "r²SCAN", "program": "our DFT code", "energy_above_hull_meV_per_atom": 6, "magnetic_order": "none"}, "notes_on_the_results": {"notes": ["Aligned by the mean electrostatic potential, HSE06's valence-band top lies 0.74 eV below r²SCAN's, and its conduction-band bottom 0.29 eV above r²SCAN's, whose gap is 2.91 eV with the supercell's settings. Unless it is said below, a deep level stays put while those edges move, so its depth changes by that edge's shift.", "The formation energies and levels are from single points in our DFT code with r²SCAN, at the same k-point, on the structures that VASP relaxed: the perfect cell's and the defect's at charges of +3, +2, +1, 0 and −1. The elements' energies are our DFT code's too, as the chemical potentials are. The structures, the spins, the orbitals that decide which states count and the relaxation that follows a capture are VASP's. So are r²SCAN's own gap and band edges above, and the energy by which the perfect crystal traps a carrier, which therefore compares only roughly with the energies here.", "At a charge of −1, it has 6 O at 1.86 to 2.25 Å, where Mo had 6 O at 1.78 to 2.18 Å. At a charge of 0, with one unpaired electron and 65% of the atoms' spin on one O, it has 6 O at 1.86 to 2.23 Å, where Mo had 6 O at 1.78 to 2.18 Å. At a charge of +3, it has 5 O at 1.86 to 2.13 Å, where Mo had 4 O at 1.78 to 1.88 Å (of which 1 O is now 2.30 Å away), and lies 0.5 Å off the site, and one O atom has moved 1.7 Å off its site, and two O have formed a bond of 1.45 Å.", "At a charge of +1 it or the atoms near it can rearrange, but the best such structure that was found misses being stable by 0.74 eV where it comes nearest: it has 6 O at 1.94 to 2.05 Å, where Mo had 4 O at 1.78 to 1.88 Å, and lies 0.5 Å off the site, and 2 O atoms have moved 0.7 to 0.8 Å off their sites, and two O have formed a bond of 1.51 Å.", "At a charge of 0 the defect can capture an electron from the conduction-band bottom, which frees 2.81 eV. The energy that the atoms then give to phonons is too sensitive to the small forces that were left on the initial structure, so it isn't given, and nor is what follows from it. Any error in HSE06's gap passes into these energies. Transitions within Nb's own d or f shells weren't calculated. The electron is taken from its band's edge, though by this method it first traps itself in this crystal, by 0.29 eV, which would lower the zero-phonon line by as much.", "The closed shell at a charge of +1 came out unstable beside a stable open one, from whose structure it wasn't started. So a lower form or spin of it may have been missed, and its energy and levels aren't settled.", "These numbers aren't settled, and are only for information. With the Fermi level at the valence-band top, the formation energy came out at 1.93 eV at a charge of +1.", "O₂ is taken as no richer than at 1000 K and 1 bar, and all else is at 0 K. With the Fermi level near enough to the valence-band top, or less than 0.98 eV below the conduction-band bottom, its energy is below zero, so it would form until it had pushed the Fermi level back.", "With two or more holes, this defect may have a lower structure than the search found, since two O atoms can then bond, and not every pair was tried. So the values that this is likeliest to change aren't given, and the others are for the structures that were found.", "The remaining notes are on the crystal's structure and ground state.", "The crystal lies 6 meV per atom above another structure of this formula, a measured one (COD 2300504) in space group C2/m."]}, "run_times": {"this_property": ["Our DFT code, r²SCAN single point, 7 runs: from 7 s (12 atoms, 72 k-points) to 71 s (96 atoms, 1 k-point) on 4 vCPUs, summing to 4.8 min.", "Our DFT code, HSE06 single point with band energies (12 atoms, 72 k-points, bands at 5 k-points): 58 s on 16 vCPUs (AMD EPYC).", "Our DFT code, r²SCAN single point with band energies (12 atoms, 160 k-points, bands at 4 k-points): 10 s on 4 vCPUs (AMD EPYC).", "Our DFT code, r²SCAN DFPT Γ-point phonons, permittivity and Born charges with their ground state (12 atoms, 108 k-points, further k-points of its own for the field's response): 21 s on 16 vCPUs (Intel Xeon).", "pydefect, finite-size charge corrections, 19 runs: 2 to 3 s each on 4 vCPUs, summing to 46 s.", "Its runs, timed or not, include those on the perfect crystal, and any on an element, but not those behind its hull of competing phases."]}}